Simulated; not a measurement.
{"formula": "YMg4Ag2", "space_group": "P4_2/mnm", "property": "relaxed structure and formation energy", "method": {"name": "r²SCAN", "program": "dft", "known_error": "On alloys and other crystals with few anions or none in our tests, it missed measured formation enthalpies by 0.05 eV per atom and volumes by 1.5% on average. Its competing phases and elements may have used any of our builds. Put on one zero, their energies agreed within 0.13 meV per atom in nine of ten, but about one magnetic run in fifty ended in another state."}, "notes": ["A learned potential took the relaxation's first steps, and DFT finished it. No distortion of lower symmetry was looked for, except any that an order of spins or orbitals brings, so the crystal may be unstable against one.", "The hull is built from a list of measured and predicted phases of these elements, in the same method. Most of those were relaxed by a learned potential and then loosely by DFT, which in a few left the potential's cell as it was.", "In our tests the cohesive energies of 22 transition metals missed by 0.4 eV per atom on average, and a compound carries its elements' errors in proportion.", "The states at the Fermi level are averaged over about 0.1 eV.", "The formation energy is relative to hcp Y (ferromagnetic in r²SCAN, unlike the real metal; the moments lower that metal by about 40 meV per Y atom), hcp Mg and fcc Ag.", "Our list of phases has no other structure of this formula, so none was compared."], "values": {"formation_energy_eV_per_atom": -0.166, "energy_above_hull_meV_per_atom": 31, "cohesive_energy_eV_per_atom": 2.55, "band_gap_eV": 0.0, "states_at_fermi_level_per_eV_per_atom": 0.54, "unenhanced_sommerfeld_coefficient_mJ_per_K2_per_mol_of_atoms": 1.27, "density_g_per_cm3": 4.35, "volume_Å3_per_atom": 21.92, "magnetic_order": "none", "dimensions_of_bonding": 3, "is_polar": false, "nearest_neighbours_Å": {"Mg–Ag": 2.74, "Y–Ag": 3.28}, "neighbours": {"Y": "6 Ag (2 at 3.28 and 4 at 3.41 Å) and 12 Mg (4 at 3.64 and 8 at 3.66 Å)", "Mg": "3 Ag (1 at 2.74 and 2 at 2.79 Å), 6 Mg (1 at 2.91, 1 at 3.05 and 4 at 3.12 Å) and 3 Y (1 at 3.64 and 2 at 3.66 Å)", "Ag": "6 Mg (2 at 2.74 and 4 at 2.79 Å) and 3 Y (1 at 3.28 and 2 at 3.41 Å)"}, "lowest_mixture_of_other_formulas": [{"formula": "Mg2Ag", "space_group": "Fd-3m", "share_of_atoms": 0.429, "formation_energy_eV_per_atom": -0.16, "structure_is_from": "Alexandria"}, {"formula": "Y5Mg16Ag5", "space_group": "Cmcm", "share_of_atoms": 0.338, "formation_energy_eV_per_atom": -0.183, "structure_is_by_analogy": true}, {"formula": "YMgAg", "space_group": "P-62m", "share_of_atoms": 0.234, "formation_energy_eV_per_atom": -0.284, "structure_is_from": "the Materials Project"}], "energy_above_that_mixture_meV_per_atom": 31}, "structure": {"cell": {"a": 8.261, "c": 4.497}, "sites": [["Y", "2a", 0, 0, 0], ["Mg", "8i", 0.1614, 0.5898, 0], ["Ag", "4f", 0.2807, 0.2807, 0]], "relaxed_in": "r²SCAN", "before_relaxation": {"source": "a calculated one from the Alexandria database", "space_group": "P4_2/mnm", "cell": {"a": 8.501, "c": 4.337}, "sites": [["Y", "2a", 0, 0, 0], ["Mg", "8i", 0.162, 0.5905, 0], ["Ag", "4f", 0.2936, 0.2936, 0]]}}, "notes_on_the_results": {"notes": ["No lower state came from starting with parallel or opposed spins. The first, coarse run had moments, which died in the relaxation."]}, "run_times": {"relaxation_and_ground_state": ["The learned potential PET-MAD, first guess at the structure, which DFT may not use (14 atoms): 18 s on 4 vCPUs (AMD EPYC).", "r²SCAN single point, 8 runs (14 atoms): from 10 s (108 k-points, light settings) to 37 s (108 k-points, spin-polarised, light settings) on 4 vCPUs (AMD EPYC), summing to 2.9 min.", "r²SCAN single point, 2 runs (28 atoms, spin-polarised, light settings): 25 s (54 k-points) and 27 s (64 k-points) on 16 vCPUs (AMD EPYC).", "r²SCAN relaxation, 3 runs (14 atoms): from 11 s (300 k-points, 4 steps) to 27 s (128 k-points, spin-polarised, 6 steps) on 16 vCPUs (AMD EPYC), summing to 64 s.", "r²SCAN single point with band energies (14 atoms, 160 k-points, bands at 84 k-points): 12 s on 16 vCPUs (AMD EPYC).", "Together these used 47 vCPU-minutes."]}}